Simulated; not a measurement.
{"formula": "Zn3V2TeO10", "space_group": "P2_1/c", "property": "orbital make-up of the electronic states", "method": {"name": "r²SCAN, with Löwdin's projections of the states", "program": "our DFT code", "known_error": "In our tests on 61 crystals, our DFT code and VASP agreed within 0.05 eV on a centre and 1 point on a share nine times in ten, but another choice of orbitals often changes a share by 10 to 60% of itself, and typically moves a centre by 0.1 eV, or by 0.3 for an early metal's d and 0.7 for a metal's p."}, "notes": ["Our DFT code projects the states on free atoms' orbitals, made orthogonal by Löwdin's method, and our own script averages over energy, so counts and shares are approximate.", "A shell's centre is the mean energy of the middle 80% of its filled states, over all its element's atoms, and its marks are the means around their 10% and 90% points. Its count includes its share of the bonds, so a formally empty shell has one too.", "What a shell has below the lowest energy that is counted, as in the 2s bands of N, O and F, is left out, so its count can be short.", "In our tests against measurement (in arXiv:1505.05245 and arXiv:2007.11150), r²SCAN put the d states of Zn and Cd 1.6 to 3.2 eV too high.", "Energies are from the valence-band top, and states are counted down to −12 eV, or −17 for Zn 3d and Te 5s. A shell may have gaps between its marks, so its centre is a mean and needn't be a level. Weight in a distant band can pull a mark far out, and the centre too.", "The shares of the highest filled and the lowest empty state are means over any states that are degenerate with them. Those within 0.3 eV can differ, since a flatter band nearby can outweigh that state.", "The rest of the states lies in shells that aren't named, such as most elements' outer s, or in no orbital, as between the atoms. Most metals' empty p shells aren't projected on, so their neighbours' counts and shares take in part of that weight.", "These states are calculated without spin–orbit coupling, which would split Te 5p.", "The remaining notes are on the crystal's structure and ground state.", "In our tests on thirteen oxides of pentavalent V, the gap in r²SCAN was from 13% narrower than the measured one to 30% wider, and more often wider."], "values": {"filled_shells": {"Zn 3d": {"electrons_per_atom": 9.9, "centre_eV": -4.14, "lower_mark_eV": -5.2, "upper_mark_eV": -1.9}, "V 3d": {"electrons_per_atom": 2.9, "centre_eV": -3.17, "lower_mark_eV": -5.1, "upper_mark_eV": -1.5}, "Te 5s": {"electrons_per_atom": 1.4, "centre_eV": -7.83, "lower_mark_eV": -9.7, "upper_mark_eV": -0.4}, "Te 5p": {"electrons_per_atom": 1.8, "centre_eV": -4.17, "lower_mark_eV": -5.9, "upper_mark_eV": -0.8}, "O 2p": {"electrons_per_atom": 5.0, "centre_eV": -2.5, "lower_mark_eV": -5.2, "upper_mark_eV": -0.5}}, "shares_within_0.3_eV_of_the_valence_band_top_percent": {"O 2p": 79, "Zn 3d": 9, "Te 5s": 4, "Te 5p": 3, "V 3d": 2, "the rest": 2}, "shares_within_0.3_eV_of_the_conduction_band_bottom_percent": {"V 3d": 69, "O 2p": 19, "Te 5p": 4, "the rest": 9}, "shares_of_the_highest_filled_state_percent": {"O 2p": 81, "Zn 3d": 9, "Te 5s": 4, "Te 5p": 2, "V 3d": 1, "the rest": 3}, "shares_of_the_lowest_empty_state_percent": {"V 3d": 70, "O 2p": 16, "Te 5p": 2, "the rest": 12}}, "structure": {"cell": {"a": 5.247, "b": 30.438, "c": 5.499, "beta": 98.67}, "sites": [["Zn", "4e", 0.0793, 0.2267, 0.2163], ["Zn", "4e", 0.1933, 0.0581, 0.3541], ["Zn", "4e", 0.2776, 0.6297, 0.2309], ["V", "4e", 0.2533, 0.5551, 0.7808], ["V", "4e", 0.4273, 0.7055, 0.7702], ["Te", "4e", 0.1724, 0.1311, 0.9272], ["O", "4e", 0.0146, 0.1641, 0.1588], ["O", "4e", 0.105, 0.5848, 0.5147], ["O", "4e", 0.1162, 0.5789, 0.0171], ["O", "4e", 0.1848, 0.5018, 0.7608], ["O", "4e", 0.1851, 0.7397, 0.6426], ["O", "4e", 0.3023, 0.2309, 0.5665], ["O", "4e", 0.3154, 0.6683, 0.9473], ["O", "4e", 0.3858, 0.0996, 0.1724], ["O", "4e", 0.4283, 0.0646, 0.6703], ["O", "4e", 0.4695, 0.1761, 0.9772]], "relaxed_in": "r²SCAN", "starting_structure": "a calculated one from the Materials Project"}, "ground_state": {"method": "r²SCAN", "program": "our DFT code", "energy_above_hull_meV_per_atom": 0, "magnetic_order": "none"}, "run_times": {"this_property": ["Our DFT code, r²SCAN single point with density of states (64 atoms, 75 k-points, 330-point k-mesh for the density of states): 9.8 min on 16 vCPUs (AMD EPYC)."]}}